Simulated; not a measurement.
{"material": "amorphous SiO₂/largely crystalline HfO₂ with an oxide layer of 75% Y and 25% Mg", "family": "dipole layers between amorphous silica and largely crystalline hafnia", "design": {"dopant": "Mg", "codopant": "Y", "share": 75}, "added_cations_1e14_per_cm2": {"Mg": 1.81, "Y": 5.44}, "method": "Learned potentials made this structure. NEP89 quenched the two films, and PET-MAD relaxed them, and then, with every mass set to 25 u, melted the middle of the stack at 5000 K, held it at 3200 K for 4.5 ps, cooled it to 1400 K in 9 ps and then to 100 K, and relaxed it. r²SCAN at 500 eV (PAW, Γ point, dipole correction) then relaxed it for up to 12 steps, towards 0.12 eV/Å. Atoms tagged 0 stayed where the potentials put them, and those tagged 2 moved as one body. The undoped stacks' and crystalline oxides' values were calculated beforehand in the DFT code, with the same PAW files. A threshold shift is the vacuum step of a blank, which is the same stack with a layer of HfO₂, less this stack's.", "check_against_measurements": "This method missed its check: for six elements, differences between mean shifts were 0.32 V off, where 0.25 was allowed and predicting no change gives 0.44. That supports a large change's direction, and not its size. The other quantities are unchecked. Measured with Y alone, in other stacks: −0.14 V for 0.1 nm of its oxide, and −0.22 V for 0.7 nm (Zheng et al., IEEE Transactions on Electron Devices, 2022).", "limits": "There is no silicon channel, gate metal or fixed charge, and the layer was put at the interface by hand. The potentials have no explicit long-range electrostatics. PET-MAD's energies favour large dipoles more than r²SCAN's do, so it probably exaggerates differences between layers. The slab's free faces can set its gap. The melt's height is fixed by an assumed volume for each oxide, which the added thickness mostly repeats.", "note": "This is one small glass. Its step scatters from glass to glass by 0.6 to 1.2 V, depending on the layer, so only the mean of many is a prediction. A state's shares are as the DFT code divides it among the atoms, and another division would give other shares.", "zero_of_the_shifts": "The blank only adds HfO₂ to HfO₂, which should shift nothing, yet its vacuum step lies 0.26 ± 0.05 V from that of the stack with no layer, for an unknown cause. So the zero of these shifts is unsure by about that much, and those from the blank were mostly more negative than the measured ones.", "threshold_shift_of_all_cells_V": {"mean": -0.417, "standard_error": 0.074, "cells": 127, "mean_from_the_stack_with_no_layer": -0.151}, "r2SCAN": {"vacuum_step_hafnia_less_silica_eV": -1.033, "slab_gap_eV": 4.334, "highest_filled_state_shares": {"Si": 0.03, "O": 0.94, "Hf": 0.01, "Y": 0.02, "Mg": 0.0}, "lowest_empty_state_shares": {"Si": 0.01, "O": 0.41, "Hf": 0.58, "Y": 0.0, "Mg": 0.0}, "threshold_shift_V": -0.799, "largest_force_left_eV_per_angstrom": 0.11, "dopants": {"Mg": {"effective_coordination_number": 4.71, "oxygen_bond_angstrom": 2.069, "share_of_its_oxygens_on_Si": 0.5, "share_of_its_oxygens_on_Hf": 0.6}, "Y": {"effective_coordination_number": 5.09, "oxygen_bond_angstrom": 2.278, "share_of_its_oxygens_on_Si": 0.54, "share_of_its_oxygens_on_Hf": 0.5}}, "Si_O_Si_bridges": 38, "oxygens_on_one_Si": 21, "O_O_bonds": 0}, "structure_from_the_learned_potentials": {"cell_angstrom": [10.5, 10.5, 29.0], "elements": "Si O O O O Si O Si O O O O O O O O Si O O O O Si Si O Si Si Si Si O O O O O O O O O Si O O O Si Si O O O Si O Si Si Si Si O O Si O O O O O O O Si Si O O Si Si O Si O O Hf O O O Hf O O Hf O Hf Hf Hf O O O Hf Hf Hf O O O O O O O O O O O Hf O Hf Hf O O O Hf Hf O Hf O Hf O O O O O Hf Hf O O O O O Hf O O O O Hf Hf O Hf O O O O O O O Hf Hf Y O O Mg Mg Y Y O O Y O O O O Y O Y O O", "tags": "1111100110011010000000000111011101111111110010011001101101101011000000012121111111212112121212121221222211211111112122222122211122122111222212221111111111111111111", "positions_angstrom": [[3.366, 7.85, 12.401], [5.467, 3.192, 9.494], [7.924, 9.605, 12.716], [3.304, 6.42, 11.666], [4.213, 0.206, 10.394], [8.188, 0.898, 6.832], [1.486, 5.811, 5.183], [1.574, 10.246, 11.698], [0.803, 5.513, 12.112], [5.612, 6.841, 7.179], [10.018, 4.666, 8.442], [8.107, 3.333, 9.904], [3.076, 6.306, 16.31], [2.063, 1.444, 7.803], [8.891, 9.161, 10.302], [3.98, 1.221, 5.854], [5.26, 0.381, 6.425], [0.76, 6.857, 7.498], [5.217, 0.581, 8.025], [10.128, 4.132, 5.936], [8.543, 2.496, 7.158], [6.962, 6.324, 7.978], [1.515, 7.2, 6.092], [6.756, 0.891, 6.02], [4.861, 9.972, 9.134], [2.151, 5.365, 11.218], [9.327, 2.38, 10.425], [5.198, 0.43, 15.825], [9.312, 0.175, 5.857], [2.473, 0.741, 12.627], [9.402, 4.588, 13.814], [2.746, 3.878, 11.327], [3.102, 7.544, 6.306], [8.754, 8.813, 15.392], [9.172, 1.742, 15.287], [2.328, 8.829, 11.611], [6.275, 9.389, 9.719], [4.278, 0.938, 19.878], [1.612, 0.246, 10.123], [10.3, 1.737, 9.223], [6.653, 5.531, 9.377], [7.57, 2.022, 15.125], [1.259, 4.335, 5.896], [4.125, 8.691, 8.44], [1.7, 5.725, 9.693], [7.865, 5.227, 7.112], [2.407, 1.551, 6.172], [1.13, 3.49, 13.766], [0.05, 4.215, 12.76], [0.943, 5.465, 8.319], [9.067, 4.085, 7.191], [7.762, 9.152, 9.14], [5.355, 7.362, 15.303], [0.387, 9.993, 7.722], [8.971, 10.104, 11.637], [5.568, 9.971, 17.103], [1.448, 0.438, 5.476], [8.638, 1.124, 11.181], [4.823, 2.094, 12.512], [7.754, 7.709, 8.411], [10.198, 3.21, 11.506], [8.077, 10.421, 8.177], [6.647, 4.067, 10.127], [5.811, 3.351, 13.029], [0.643, 8.482, 5.539], [5.111, 9.277, 6.1], [0.287, 9.986, 6.099], [4.492, 8.036, 6.984], [2.027, 2.975, 5.439], [0.948, 0.635, 8.723], [1.867, 4.512, 7.399], [0.507, 0.662, 17.785], [8.429, 9.652, 22.279], [8.749, 2.633, 20.145], [4.548, 9.645, 23.765], [8.63, 6.15, 20.111], [9.964, 0.896, 19.621], [0.033, 10.102, 12.211], [3.256, 0.921, 18.438], [3.497, 8.175, 15.566], [6.323, 4.215, 11.744], [4.326, 7.754, 19.659], [0.594, 0.89, 23.376], [1.987, 9.813, 18.32], [7.314, 0.903, 21.996], [9.164, 3.984, 17.957], [8.185, 8.05, 18.228], [5.846, 0.898, 23.389], [8.955, 7.23, 16.514], [3.186, 6.136, 22.285], [4.889, 4.122, 14.159], [1.739, 9.638, 23.803], [4.307, 1.73, 15.815], [4.548, 6.139, 23.767], [3.383, 6.028, 20.227], [1.741, 6.135, 23.804], [2.9, 8.006, 18.23], [6.994, 6.151, 23.817], [1.743, 2.636, 23.803], [1.251, 4.474, 18.039], [4.598, 4.395, 21.801], [0.596, 7.888, 23.38], [4.594, 0.893, 21.804], [0.595, 4.388, 23.379], [1.488, 6.434, 17.591], [6.068, 8.576, 19.684], [4.551, 2.647, 23.758], [0.056, 6.035, 16.201], [6.974, 9.882, 18.623], [9.773, 7.945, 19.647], [1.998, 9.545, 16.225], [2.254, 2.675, 17.897], [0.16, 8.139, 17.682], [10.262, 4.373, 19.609], [9.841, 0.902, 21.792], [3.732, 2.535, 20.178], [9.846, 7.897, 21.796], [4.598, 7.888, 21.807], [9.798, 9.652, 23.75], [5.845, 4.398, 23.391], [8.432, 6.151, 22.285], [7.138, 2.744, 13.755], [7.316, 7.9, 21.999], [6.994, 2.649, 23.811], [6.991, 9.649, 23.808], [8.588, 9.737, 20.151], [4.572, 4.475, 19.582], [3.59, 9.838, 20.132], [2.068, 0.888, 21.988], [9.8, 6.146, 23.758], [8.394, 0.881, 18.174], [8.43, 2.652, 22.28], [3.184, 9.639, 22.286], [0.584, 6.329, 19.512], [7.617, 2.808, 18.363], [0.656, 9.628, 19.848], [9.843, 4.4, 21.795], [2.072, 7.886, 21.995], [7.316, 4.405, 22.001], [2.068, 4.387, 21.99], [0.803, 2.552, 19.573], [9.802, 2.648, 23.752], [5.847, 7.895, 23.394], [3.184, 2.64, 22.281], [10.364, 10.392, 15.859], [4.599, 9.895, 14.686], [6.488, 4.181, 19.224], [7.179, 6.197, 18.733], [4.389, 0.029, 12.374], [10.317, 3.836, 15.632], [6.585, 8.854, 14.14], [6.742, 0.586, 15.152], [3.892, 3.885, 17.809], [3.038, 2.554, 14.117], [1.636, 2.509, 16.065], [5.832, 0.997, 19.356], [7.425, 5.986, 16.681], [2.717, 7.743, 13.891], [3.778, 2.364, 10.304], [5.215, 6.273, 18.536], [5.232, 5.356, 16.171], [4.827, 8.564, 12.484], [7.046, 2.876, 16.419]]}, "structure_after_r2SCAN": {"cell_angstrom": [10.5, 10.5, 29.0], "elements": "Si O O O O Si O Si O O O O O O O O Si O O O O Si Si O Si Si Si Si O O O O O O O O O Si O O O Si Si O O O Si O Si Si Si Si O O Si O O O O O O O Si Si O O Si Si O Si O O Hf O O O Hf O O Hf O Hf Hf Hf O O O Hf Hf Hf O O O O O O O O O O O Hf O Hf Hf O O O Hf Hf O Hf O Hf O O O O O Hf Hf O O O O O Hf O O O O Hf Hf O Hf O O O O O O O Hf Hf Y O O Mg Mg Y Y O O Y O O O O Y O Y O O", "tags": "1111100110011010000000000111011101111111110010011001101101101011000000012121111111212112121212121221222211211111112122222122211122122111222212221111111111111111111", "positions_angstrom": [[3.438, 7.683, 12.172], [5.462, 3.184, 9.272], [7.867, 9.65, 12.599], [3.447, 6.246, 11.449], [4.105, 0.177, 10.329], [8.188, 0.898, 6.832], [1.486, 5.811, 5.183], [1.559, 10.048, 11.656], [0.938, 5.48, 12.151], [5.612, 6.841, 7.179], [10.018, 4.666, 8.442], [8.066, 3.241, 9.807], [3.112, 5.884, 15.915], [2.063, 1.444, 7.803], [8.933, 9.151, 10.255], [3.98, 1.221, 5.854], [5.26, 0.381, 6.425], [0.76, 6.857, 7.498], [5.217, 0.581, 8.025], [10.128, 4.132, 5.936], [8.543, 2.496, 7.158], [6.962, 6.324, 7.978], [1.515, 7.2, 6.092], [6.756, 0.891, 6.02], [4.861, 9.972, 9.134], [2.199, 5.257, 11.153], [9.36, 2.398, 10.329], [5.096, 0.095, 15.544], [9.312, 0.175, 5.857], [2.426, 0.487, 12.651], [9.353, 4.488, 13.648], [2.711, 3.734, 11.192], [3.102, 7.544, 6.306], [8.884, 8.555, 15.036], [9.073, 1.495, 14.959], [2.32, 8.649, 11.439], [6.286, 9.426, 9.726], [4.208, 0.455, 19.477], [1.497, 0.179, 10.142], [10.324, 1.775, 9.125], [6.665, 5.517, 9.364], [7.473, 1.734, 14.834], [1.259, 4.335, 5.896], [4.125, 8.691, 8.44], [1.666, 5.711, 9.692], [7.865, 5.227, 7.112], [2.407, 1.551, 6.172], [1.068, 3.32, 13.601], [0.061, 4.192, 12.647], [0.943, 5.465, 8.319], [9.067, 4.085, 7.191], [7.765, 9.153, 9.131], [5.403, 7.074, 15.019], [0.387, 9.993, 7.722], [9.004, 10.078, 11.597], [5.421, 9.512, 16.742], [1.448, 0.438, 5.476], [8.833, 1.126, 11.169], [4.736, 1.933, 12.255], [7.754, 7.709, 8.411], [10.224, 3.349, 11.287], [8.077, 10.421, 8.177], [6.624, 4.006, 9.998], [5.742, 3.128, 12.806], [0.643, 8.482, 5.539], [5.111, 9.277, 6.1], [0.287, 9.986, 6.099], [4.492, 8.036, 6.984], [2.027, 2.975, 5.439], [0.948, 0.635, 8.723], [1.867, 4.512, 7.399], [0.382, 0.16, 17.393], [8.379, 9.182, 21.866], [8.696, 2.183, 19.749], [4.498, 9.175, 23.352], [8.591, 5.698, 19.694], [9.876, 0.426, 19.21], [0.033, 9.918, 12.269], [3.142, 0.428, 18.079], [3.553, 7.829, 15.376], [6.25, 4.086, 11.596], [4.311, 7.306, 19.244], [0.544, 0.42, 22.963], [1.852, 9.309, 17.902], [7.264, 0.433, 21.583], [9.052, 3.567, 17.591], [8.264, 7.685, 17.808], [5.795, 0.428, 22.976], [9.059, 6.928, 16.091], [3.136, 5.666, 21.872], [4.84, 3.857, 13.952], [1.689, 9.168, 23.39], [4.186, 1.386, 15.574], [4.498, 5.669, 23.354], [3.322, 5.59, 19.786], [1.69, 5.665, 23.391], [2.976, 7.604, 17.733], [6.943, 5.681, 23.404], [1.693, 2.166, 23.39], [1.111, 3.955, 17.518], [4.548, 3.925, 21.388], [0.546, 7.418, 22.967], [4.544, 0.423, 21.391], [0.545, 3.918, 22.966], [1.541, 5.927, 17.221], [6.091, 8.024, 19.21], [4.501, 2.177, 23.345], [0.133, 5.687, 15.832], [6.947, 9.427, 18.208], [9.788, 7.479, 19.258], [1.986, 9.207, 15.835], [2.152, 2.157, 17.493], [0.291, 7.658, 17.395], [10.196, 3.911, 19.207], [9.791, 0.432, 21.379], [3.678, 2.055, 19.775], [9.795, 7.427, 21.383], [4.548, 7.418, 21.394], [9.748, 9.182, 23.337], [5.795, 3.928, 22.978], [8.381, 5.681, 21.872], [7.063, 2.44, 13.448], [7.266, 7.43, 21.586], [6.944, 2.179, 23.398], [6.941, 9.179, 23.396], [8.519, 9.286, 19.749], [4.488, 4.009, 19.175], [3.572, 9.344, 19.744], [2.017, 0.418, 21.575], [9.75, 5.676, 23.345], [8.281, 0.465, 17.794], [8.379, 2.182, 21.868], [3.134, 9.169, 21.873], [0.569, 5.809, 19.133], [7.52, 2.371, 18.016], [0.595, 9.182, 19.507], [9.793, 3.93, 21.382], [2.022, 7.416, 21.582], [7.266, 3.935, 21.588], [2.018, 3.917, 21.577], [0.744, 2.084, 19.151], [9.752, 2.178, 23.339], [5.797, 7.425, 22.981], [3.134, 2.17, 21.868], [10.519, 10.254, 15.254], [4.562, 9.616, 14.342], [6.4, 3.729, 18.861], [7.176, 5.84, 18.304], [4.373, -0.116, 12.284], [10.203, 3.505, 15.432], [6.569, 8.581, 13.846], [6.656, 0.306, 14.95], [3.722, 3.447, 17.447], [2.963, 2.35, 13.899], [1.426, 1.885, 15.678], [5.763, 0.506, 18.953], [7.514, 5.687, 16.269], [2.821, 7.498, 13.65], [3.778, 2.33, 10.056], [5.19, 5.795, 18.118], [5.31, 5.038, 15.841], [4.884, 8.417, 12.168], [6.925, 2.627, 16.087]]}, "run_times": ["melt and quench of 2 cells with the learned potential PET-MAD, 64 runs (163 atoms): 2,088 to 6,359 s each on 4 vCPUs (AMD EPYC, Intel Xeon).", "r²SCAN relaxation, 127 runs (163 atoms): 118 to 863 s each on 16 vCPUs (AMD EPYC, Intel Xeon).", "HSE06 single point, 4 runs (163 atoms): 732 to 803 s each on 16 vCPUs (AMD EPYC, Intel Xeon)."]}